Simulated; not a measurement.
{"formula": "BaAg2Ga5", "space_group": "Immm", "property": "optical response and colour of a metal", "method": {"name": "r²SCAN", "program": "dft", "known_error": "In our tests on 21 metals, its reflectance near 633 nm missed the measured one by 4 percentage points in the median, but by 19 to 28 in copper, TiN and AuAl₂, and in an earlier test by 38 in VN."}, "notes": ["The spectrum is that of independent particles, without local fields or spin–orbit coupling. The free electrons' damping isn't calculated, but taken as 0.1 eV. The transitions between bands are smeared by 0.1 eV, and their lifetimes, which would smooth peaks and dips, are left out.", "A reflectance is a flat surface's at normal incidence, and the colour is that of its mirror reflection in daylight. They and ε are means over polarisations. The film is free-standing and has that mean ε, and the sunlight is AM1.5G. The sphere is far smaller than the wavelength, and a value for a range is a mean over photon energy.", "r²SCAN puts the filled d bands of Ag too high, so any transitions from them begin too low, in a true metal by some tenths of an eV.", "The lowest plasmon is taken as the first energy at which ε₁ rises through zero with an ε₂ under 2, or under 5 if that zero is sharp. The strongest peak of energy loss can lie far higher. Over 8 eV ε₁ often grazes zero, so the plasmon can be many eV wide, and another zero could have counted. Its energy hasn't been tested against measurement."], "values": {"unscreened_plasma_energy_of_free_electrons_eV": 5.17, "least_unscreened_plasma_energy_over_polarisations_eV": 4.74, "polarisation_of_plasmon_and_onset": "along a", "lowest_plasmon_eV": 11.94, "interband_onset_eV": null, "reflectance_percent": {"450 nm": 67, "550 nm": 67, "633 nm": 67, "650 nm": 67}, "permittivity_at_633_nm": {"ε1": -11, "ε2": 24}, "interband_ε2": {"0.5 eV": 77, "0.75 eV": 53, "1 eV": 44, "1.25 eV": 45, "1.5 eV": 31, "2 eV": 23, "3 eV": 11, "5 eV": 4.7}, "plasmonic_quality_−ε1/ε2_at_633_nm": 0.45, "colour_CIELAB": {"L*": 86, "a*": 0, "b*": 0, "C*": 0}, "sunlight_absorbed_by_an_opaque_piece_percent": 31, "daylight_through_a_10_nm_film_percent": 19, "width_of_hyperbolic_range_eV": 0.0, "absorption_of_a_small_sphere_in_water_um2_per_um3": {"400 to 700 nm": 13, "700 to 1350 nm": 3.7}, "mean_interband_ε2_from_800_to_2500_nm": 47}, "structure": {"cell": {"a": 4.402, "b": 7.309, "c": 10.483}, "sites": [["Ba", "2a", 0, 0, 0], ["Ag", "4j", 0.5, 0, 0.255], ["Ga", "2d", 0.5, 0, 0.5], ["Ga", "8l", 0, 0.1827, 0.365]], "relaxed_in": "r²SCAN", "starting_structure": "a guess, made by putting other elements into a known structure and scaling its cell"}, "ground_state": {"method": "r²SCAN", "program": "dft", "energy_above_hull_meV_per_atom": 99, "magnetic_order": "none"}, "notes_on_the_results": {"notes": ["The free electrons' plasma energy is 5.17 eV (5.6 along a, 4.7 along b and 5.1 along c). The plasmon is given for light polarised along a, where the crystal conducts best. With the transitions between bands, the lowest plasmon lies at 11.94 eV, where that polarisation's ε₁ rises through zero and ε₂, with the free electrons' part, is 0.63.", "For light polarised along a, the ε₂ of the transitions between bands is already over 1 at 0.3 eV, the lowest energy that is looked at, so no onset is given. A clear window, in which it stays under 1 just above the plasmon, is looked for only where the plasmon lies under 5 eV.", "At 633 nm, by axis, ε is −17 + 22i along a, −0.86 + 26i along b and −15 + 25i along c. Depending on the polarisation, it reflects 72% along a, 58% along b and 70% along c, a contrast of 14 points.", "The absorption of a small sphere of it in water has no strong, clear peak between 0.5 and 5 eV, but rises to 107 μm² per μm³ by 5 eV. The sphere's plasmon needs ε₁ near −3.5 and a small ε₂.", "From 1.65 eV to 1.90 eV, ε₁ is negative for one polarisation and positive for another. But to count as hyperbolic it has to be larger in size than ε₂ in both, and no such range is 0.05 eV wide. Within that stretch it comes nearest at 1.76 eV, where ε is −20 + 23i along a, 1.2 + 25i along b and −16 + 27i along c.", "The remaining notes are on the crystal's structure and ground state.", "The crystal's relaxation began in space group C2/m with 8 atoms in the primitive cell, and ended within 0.03 Å of the higher symmetry of space group Immm."]}, "run_times": {"this_property": ["r²SCAN single point with independent-particle optics (8 atoms, 360 k-points, 112 bands, k·p interpolation between the k-points): 2.5 min on 4 vCPUs (Intel Xeon)."]}}